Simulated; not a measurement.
{"formula": "La4SeS5", "space_group": "Immm", "property": "dielectric response", "method": {"name": "r²SCAN perturbation theory for the field, and r²SCAN+rVV10 finite displacements for the vibrations, at 0 K", "program": "dft", "known_error": "In our tests against measurements, in r²SCAN, electronic permittivities of main-group and closed-shell compounds were typically 4% too high (65 crystals), and static ones under 20 were 4% off (85, mostly measured at room temperature)."}, "notes": ["In our tests on crystals that have gaps under 1.5 eV and no Pb or Bi, the electronic permittivity was up to 40% off.", "The indices and the reflectance, at normal incidence, hold well below the gap and above the vibrations, and the polarisability is by Clausius and Mossotti's relation. A single permittivity is a mean over directions, and the single index and the reflectance follow from the mean electronic permittivity. The principal indices are listed lowest first, and the birefringence is their spread.", "Tensors have x along a and y in the plane of a and b, and a Born tensor is that of the atom at its site's listed position, with a row for each direction of the field. An element's sites are numbered in the structure's order.", "The listed frequencies are harmonic, at Γ and transverse, with each degenerate set given once. Stability away from Γ wasn't calculated.", "The remaining notes are on the crystal's structure and ground state.", "The gap in r²SCAN+rVV10 is typically 20 to 30% too narrow, by our tests."], "caution": "Some of these results are doubtful; see the notes after them.", "values": {"static_permittivity": 17.8, "electronic_permittivity": 5.94, "ionic_permittivity": 11.8, "refractive_index": 2.44, "principal_refractive_indices": [2.434, 2.435, 2.44], "birefringence": 0.006, "reflectance_below_the_gap": 0.175, "electronic_polarisability_Å3_per_formula_unit": 42.7, "static_permittivity_tensor": [[16.7, 0, 0], [0, 18.8, 0], [0, 0, 17.8]], "electronic_permittivity_tensor": [[5.93, 0, 0], [0, 5.95, 0], [0, 0, 5.93]], "born_charges_e": [{"site": "La1", "mean": 4.31, "tensor": [[4.37, 0, 0], [0, 3.92, 0], [0, 0, 4.64]]}, {"site": "La2", "mean": 3.94, "tensor": [[3.94, 0, 0], [0, 4.48, 0], [0, 0, 3.39]]}, {"site": "Se", "mean": -2.69, "tensor": [[-3.3, 0, 0], [0, -2.8, 0], [0, 0, -1.97]]}, {"site": "S1", "mean": -2.95, "tensor": [[-4.2, 0, 0], [0, -3.65, 0], [0, 0, -1.0]]}, {"site": "S2", "mean": -2.72, "tensor": [[-2.28, 0, 0], [0, -2.59, 0.22], [0, 0.21, -3.28]]}], "infrared_active_frequencies_cm-1": [41, 49, 69, 89, 146, 157, 157, 177, 179, 218, 233, 234, 252, 270], "permittivity_that_each_adds": [0.83, 0.44, 1.69, 0.4, 0.11, 1.31, 1.19, 2.03, 1.33, 0.14, 1.73, 0.52, 0.02, 0.08], "other_optical_frequencies_cm-1": [58, 78, 82, 89, 141, 162, 168, 172, 196, 198, 215, 268, 311], "highest_polar_longitudinal_frequency_cm-1": 325}, "structure": {"cell": {"a": 4.342, "b": 7.987, "c": 16.594}, "sites": [["La", "4g", 0, 0.2378, 0], ["La", "4i", 0, 0, 0.2885], ["Se", "2c", 0.5, 0.5, 0], ["S", "2b", 0, 0.5, 0.5], ["S", "8l", 0, 0.2698, 0.1679]], "relaxed_in": "r²SCAN+rVV10", "starting_structure": "a calculated one from the Alexandria database"}, "ground_state": {"method": "r²SCAN+rVV10", "program": "dft", "energy_above_hull_meV_per_atom": 107, "magnetic_order": "none"}, "notes_on_the_results": {"notes": ["The least direct gap is only 1.14 eV in r²SCAN+rVV10, whose gaps are usually too narrow, so the electronic permittivity and the figures that grow with it may be too large. In our tests r²SCAN's ε∞ was 7% above measurement in GaAs, but 29% in Cu₂O, whose band edge has d states.", "Of the 11.8 that the ions add to the mean permittivity, 2.03 comes from the vibration at 177 cm⁻¹ (kinetic energy 69% S and 29% La), 1.73 from that at 233 cm⁻¹ (84% S and 15% La) and 1.69 from that at 69 cm⁻¹ (84% Se and 15% La). The lowest vibration that adds 0.1 or more is at 41 cm⁻¹ (77% La and 18% S), and adds 0.83. The polar vibrations' mean frequency, weighted by what each adds and taken over inverse squares, is 93 cm⁻¹.", "The lowest optical vibration's kinetic energy is 77% La and 18% S, and the highest one's 100% S.", "The structure's symmetry forbids piezoelectricity."]}, "run_times": {"this_property": ["r²SCAN+rVV10 finite-difference Γ-point phonons with their ground state (10 atoms, 80 k-points): 89 s on 16 vCPUs (Intel Xeon).", "r²SCAN DFPT permittivity and Born charges with their ground state (10 atoms, 80 k-points, further k-points of its own for the field's response): 37 s on 16 vCPUs (Intel Xeon).", "Together these used 34 vCPU-minutes."]}}